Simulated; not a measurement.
{"formula": "HgZnSe2", "space_group": "Pmn2_1", "property": "Raman spectrum", "method": {"name": "harmonic modes at Γ, from force constants by displacements in r²SCAN+rVV10, and Born charges and Raman tensors by perturbation theory in r²SCAN, with Placzek's formula for a powder's areas at 532 nm and 300 K, off resonance", "program": "The DFT code, with our own scripts for the modes, their symmetries and their areas", "known_error": "In our tests on 40 insulators, half of 110 measured Raman lines were met within 1.4%, and nine in ten within 7%."}, "notes": ["Strongest means of largest area. Widths aren't calculated, and a narrow line may stand taller.", "Only a few kinds of bond are examined in naming a mode's motion, so it may also stretch others.", "Stability away from Γ wasn't calculated.", "The values leave out spin–orbit coupling."], "caution": "Some of these results are doubtful; see the notes after them.", "values": {"lines_allowed_by_symmetry": 21, "strongest_line_cm-1": null, "strongest_line_percent_of_area": null, "strongest_line_efficiency_1e-9_per_cm_per_sr": null, "total_efficiency_1e-9_per_cm_per_sr": null, "lines": [{"frequency_cm-1": 15, "symmetry": "A2", "area_percent_of_strongest": null, "kinetic_energy_and_motion": "Hg 85%, Se 15%"}, {"frequency_cm-1": 24, "symmetry": "A1", "area_percent_of_strongest": null, "kinetic_energy_and_motion": "Hg 77%, Se 16%"}, {"frequency_cm-1": 35, "symmetry": "B1", "area_percent_of_strongest": null, "kinetic_energy_and_motion": "Se 35%, Hg 34%, Zn 31%"}, {"frequency_cm-1": 49, "symmetry": "B2", "area_percent_of_strongest": null, "kinetic_energy_and_motion": "Hg 65%, Se 20%, Zn 15%"}, {"frequency_cm-1": 59, "symmetry": "A2", "area_percent_of_strongest": null, "kinetic_energy_and_motion": "Zn 58%, Se 42%"}, {"frequency_cm-1": 62, "symmetry": "A1", "area_percent_of_strongest": null, "kinetic_energy_and_motion": "Zn 41%, Se 31%, Hg 28%"}, {"frequency_cm-1": 97, "symmetry": "B2", "area_percent_of_strongest": null, "kinetic_energy_and_motion": "Hg 59%, Se 25%, Zn 16%"}, {"frequency_cm-1": 119, "symmetry": "A1", "area_percent_of_strongest": null, "kinetic_energy_and_motion": "Zn 41%, Se 36%, Hg 22%"}, {"frequency_cm-1": 140, "symmetry": "B1", "area_percent_of_strongest": null, "kinetic_energy_and_motion": "Se 78%, Hg 19%"}, {"frequency_cm-1": 155, "symmetry": "B2", "area_percent_of_strongest": null, "kinetic_energy_and_motion": "Zn 47%, Se 35%, Hg 18%"}, {"frequency_cm-1": 157, "symmetry": "A2", "area_percent_of_strongest": null, "kinetic_energy_and_motion": "Se 83%"}, {"frequency_cm-1": 161, "symmetry": "A1", "area_percent_of_strongest": null, "kinetic_energy_and_motion": "Se 72%, Zn 16%"}, {"frequency_cm-1": 163, "symmetry": "B2", "area_percent_of_strongest": null, "kinetic_energy_and_motion": "Se 83%"}, {"frequency_cm-1": 168, "symmetry": "A1", "area_percent_of_strongest": null, "kinetic_energy_and_motion": "Se 87%"}, {"frequency_cm-1": 182, "symmetry": "B2", "area_percent_of_strongest": null, "kinetic_energy_and_motion": "Se 89%"}, {"frequency_cm-1": 198, "symmetry": "B1", "area_percent_of_strongest": null, "kinetic_energy_and_motion": "Zn 50%, Se 49%; stretches Zn–Se"}, {"frequency_cm-1": 202, "symmetry": "A2", "area_percent_of_strongest": null, "kinetic_energy_and_motion": "Se 61%, Zn 39%; stretches Zn–Se"}, {"frequency_cm-1": 202, "symmetry": "B2", "area_percent_of_strongest": null, "kinetic_energy_and_motion": "Se 56%, Zn 44%; stretches Zn–Se"}, {"frequency_cm-1": 210, "symmetry": "A1", "area_percent_of_strongest": null, "kinetic_energy_and_motion": "Se 63%, Zn 37%; stretches Zn–Se"}, {"frequency_cm-1": 215, "symmetry": "B2", "area_percent_of_strongest": null, "kinetic_energy_and_motion": "Se 56%, Zn 43%; stretches Zn–Se"}, {"frequency_cm-1": 220, "symmetry": "A1", "area_percent_of_strongest": null, "kinetic_energy_and_motion": "Se 58%, Zn 41%; stretches Zn–Se"}], "optical_modes_by_where_symmetry_allows_them": {"Raman": "4A2", "Raman and infrared": "7A1 + 3B1 + 7B2"}, "mean_electronic_permittivity": 9.09}, "structure": {"cell": {"a": 4.133, "b": 8.349, "c": 5.893}, "sites": [["Hg", "2a", 0, 0.1431, 0], ["Zn", "2a", 0, 0.6184, 0.0017], ["Se", "2a", 0, 0.3952, 0.7301], ["Se", "2a", 0, 0.864, 0.7813]], "relaxed_in": "r²SCAN+rVV10", "starting_structure": "a calculated one from the Alexandria database"}, "ground_state": {"method": "r²SCAN+rVV10", "program": "dft", "energy_above_hull_meV_per_atom": 24, "magnetic_order": "none"}, "notes_on_the_results": {"notes": ["In r²SCAN+rVV10 the least direct gap is only 0.34 eV, under our limit of 0.7 eV, below which a response of third order depends strongly on the gap, and may not be converged. So the lines' areas are unsettled, and nothing that rests on them counts as a value.", "Its lines under 50 cm⁻¹ aren't counted among the strongest, in the shares or in the efficiencies. They lie close to the laser's own line, and their areas go nearly as the inverse square of an unsure frequency. As calculated, and in percent of the strongest line above 50 cm⁻¹, those areas are 7 at 15, 767 at 24, 521 at 35 and 32 at 49 cm⁻¹.", "By the unsettled areas, the line of largest area above 50 cm⁻¹, at 62 cm⁻¹ and of symmetry A1, has an efficiency of 1178 × 10⁻⁹ per cm and steradian, and 22% of the area of all the transverse lines above 50 cm⁻¹. Together, they have 5340 × 10⁻⁹ per cm and steradian.", "The line at 168 cm⁻¹ is 89% as strong as the strongest, so a small error could make them change places.", "In the vibration at 62 cm⁻¹, with the largest move of an atom taken as 0.1 Å, the first-order changes of length include −0.01 to +0.02 Å for Zn–Se (2.43 to 2.47 Å long, and changing most at 2.46) and −0.03 to +0.03 Å for Hg–Se (2.64 to 2.66 Å long, and changing most at 2.65).", "For the three strongest lines above 50 cm⁻¹ by the unsettled areas, the sites with at least 15% of the kinetic energy are: Zn (41%), Se1 (30%) and Hg (28%) in the A1 line at 62 cm⁻¹; Se1 (80%) in the A1 line at 168 cm⁻¹; Zn (41%), Se2 (35%) and Hg (22%) in the A1 line at 119 cm⁻¹. An element's sites are numbered in the structure's order.", "With a least direct gap of only 0.34 eV in r²SCAN+rVV10, the Raman strengths are rough, and in our test a gap of 1.2 eV gave ZnO the wrong strongest line. They grow fast as a gap narrows, so any error in the gap shows in them, and a laser of 2.33 eV that is near the real gap, or above it, gives other strengths, by resonance.", "The lowest frequency is too near zero to tell whether the crystal would distort, since for such a vibration a real one under 20 cm⁻¹ can't be told from an imaginary one.", "Polar modes are given at their transverse frequencies, with only the Raman area that is scattered within about 15 cm⁻¹ of those. Their longitudinal and oblique waves scatter at other frequencies, up to 233 cm⁻¹, and are left out of the lines, the total and the shares.", "The remaining notes are on the crystal's structure and ground state.", "Another structure of this formula, one from Alexandria in space group I-42d, lies 7 meV per atom below the crystal.", "In r²SCAN+rVV10, a gap as narrow as this crystal's is often half the real one, or less."]}, "run_times": {"this_property": ["r²SCAN+rVV10 finite-difference Γ-point phonons with their ground state (8 atoms, 210 k-points): 90 s on 16 vCPUs (AMD EPYC).", "r²SCAN DFPT permittivity and Born charges with their ground state (8 atoms, 210 k-points, further k-points of its own for the field's response): 68 s on 16 vCPUs (AMD EPYC).", "r²SCAN DFPT Raman tensors and χ⁽²⁾ with their ground state (8 atoms, 72 k-points, 768-point k-mesh for the density and further k-points of its own for the field's response): 24 min on 16 vCPUs (Intel Xeon).", "Together these used 7.0 vCPU-hours."]}}